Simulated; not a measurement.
{"formula": "ScHfGe2", "space_group": "Amm2", "property": "Bader charges", "method": {"name": "r²SCAN, with Bader's analysis of the density", "program": "our DFT code", "known_error": "In our tests on over 100 crystals, our DFT code's and VASP's mean charges of an element differed by 0.01 e in the median, and by about 0.3 e at most, in perchlorates, where our DFT code's match a calculation with all the electrons."}, "notes": ["A Bader charge is not an oxidation state: in a salt it's usually smaller, and in an alloy it also counts how the atoms share the space.", "Our own script averages the atoms' charges, and gives any maximum of the density on a bond between two like atoms of a non-metal or metalloid to those atoms.", "Electrons between the atoms, as in an electride, count as an atom's unless the density has a maximum there.", "The values leave out spin–orbit coupling."], "values": {"mean_charges_e": {"Sc": 1.47, "Hf": 1.38, "Ge": -1.42}, "mean_basin_volumes_Å3": {"Sc": 11.3, "Hf": 15.9, "Ge": 23.4}}, "structure": {"cell": {"a": 3.825, "b": 3.858, "c": 10.044}, "sites": [["Sc", "2a", 0, 0, 0], ["Hf", "2b", 0.5, 0, 0.2731], ["Ge", "2a", 0, 0, 0.7308], ["Ge", "2b", 0.5, 0, 0.5452]], "relaxed_in": "r²SCAN", "starting_structure": "a calculated one from the Alexandria database"}, "ground_state": {"method": "r²SCAN", "program": "our DFT code", "energy_above_hull_meV_per_atom": 6, "magnetic_order": "none"}, "run_times": {"this_property": ["Our DFT code, r²SCAN single point with Bader charges (4 atoms, 2,880 k-points): 53 s on 4 vCPUs (AMD EPYC)."]}}